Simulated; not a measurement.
{"formula": "TiRu4Si3", "space_group": "Pmmm", "property": "Mössbauer parameters", "of": {"nucleus": "99Ru"}, "method": {"name": "r²SCAN", "program": "dft", "known_error": "In our tests its isomer shifts missed 11 measured ones by 0.06 mm/s on average, of a range of 1.9."}, "notes": ["The parameters are for atoms at rest. Velocities are for the γ ray of 89.4 keV. The coupling is eQVzz, for the excited level's tabulated quadrupole moment Q of +231 mb (Stone, IAEA, INDC(NDS)-0833, 2021). A site's number counts its element's sites in the structure's order.", "The isomer shift is against Ru metal, from the density at the nucleus by a straight line that is fitted to the measured shifts of 11 sites. Four of those are complex ions, which we calculated in salts of our own choice. We haven't compared this nucleus's calculated couplings with measured ones.", "Where the asymmetry is near 1, the signs and Vzz's axis say little."], "structure": {"cell": {"a": 2.969, "b": 4.16, "c": 8.294}, "sites": [["Ti", "1a", 0, 0, 0], ["Ru", "1f", 0.5, 0.5, 0], ["Ru", "1h", 0.5, 0.5, 0.5], ["Ru", "2s", 0.5, 0, 0.2577], ["Si", "1c", 0, 0, 0.5], ["Si", "2r", 0, 0.5, 0.2493]], "relaxed_in": "r²SCAN", "starting_structure": "a calculated one from the Alexandria database"}, "values": {"sites": {"Ru1": {"isomer_shift_mm_per_s": -0.27, "quadrupole_coupling_mm_per_s": -0.07, "Vzz_1e21_V_per_m2": -0.94, "asymmetry": 0.43, "Vzz_axis": "along c"}, "Ru2": {"isomer_shift_mm_per_s": -0.48, "quadrupole_coupling_mm_per_s": 0.29, "Vzz_1e21_V_per_m2": 3.75, "asymmetry": 0.32, "Vzz_axis": "along a"}, "Ru3": {"isomer_shift_mm_per_s": -0.38, "quadrupole_coupling_mm_per_s": -0.18, "Vzz_1e21_V_per_m2": -2.35, "asymmetry": 0.95, "Vzz_axis": "along b"}}, "mean_isomer_shift_mm_per_s": -0.38}, "ground_state": {"method": "r²SCAN", "program": "dft", "energy_above_hull_meV_per_atom": 62, "magnetic_order": "none"}, "notes_on_the_results": {"notes": ["By Löwdin's projections, Ru1's d orbitals hold 7.51 electrons, and dxy + dx²−y² − (dxz + dyz)/2 − dz² is +0.01, with z along the axis of Vzz; Ru2's d orbitals hold 7.57 electrons, and dxy + dx²−y² − (dxz + dyz)/2 − dz² is +0.01, with z along the axis of Vzz; Ru3's d orbitals hold 7.54 electrons, and dxy + dx²−y² − (dxz + dyz)/2 − dz² is −0.03, with z along the axis of Vzz. These counts move charge from anions to cations, so they compare only between sites with like neighbours, and to about 0.03 electron. A positive imbalance makes Vzz more positive, but uneven p orbitals, which aren't counted, often outweigh it."]}, "run_times": {"this_property": ["r²SCAN single point with electric field gradients, 2 runs (8 atoms): 11 s (1,836 k-points) and 20 s (3,724 k-points) on 16 vCPUs.", "r²SCAN single point (8 atoms, 840 k-points): 26 s on 4 vCPUs (AMD EPYC).", "Together these used 10 vCPU-minutes."]}}